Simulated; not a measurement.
{"title": "In(CH₃)₃(g) → In(CH₃)₂* + CH₃*, at two bonded surface atoms (bare Ga and bare As) on GaAs(111)A-2×2", "sort": "dissociative adsorption", "process": "epitaxy on GaAs from the vapour, or its doping, pretreatment or contamination", "equation": "In(CH₃)₃(g) → In(CH₃)₂* + CH₃*", "surface": "GaAs(111)A-2×2: one Ga vacancy in each 2×2 unit. It is clean. The site is two bonded surface atoms (Ga and As), which are bare. In the equation, * marks a group on the surface.", "molecules": ["trimethylindium"], "series": [{"series": "dissociative adsorption, as the face changes (reaction: In(CH₃)₃(g) → In(CH₃)₂* + CH₃*; crystal: GaAs; cover of the other sites: none)", "what_changes": "the face", "here": "(111)A-2×2, at two bonded surface atoms (bare Ga and bare As)"}, {"series": "dissociative adsorption, as the reaction changes (crystal: GaAs; face: (111)A-2×2; cover of the other sites: none; at two bonded surface atoms (bare Ga and bare As))", "what_changes": "the reaction", "here": "In(CH₃)₃(g) → In(CH₃)₂* + CH₃*"}, {"series": "dissociative adsorption, as the crystal changes (reaction: In(CH₃)₃(g) → In(CH₃)₂* + CH₃*; face: (111)A-2×2; cover of the other sites: none; site: two bonded surface atoms)", "what_changes": "the crystal", "here": "GaAs, at two bonded surface atoms (bare Ga and bare As)"}], "method": {"slab": "The slab has 8 atomic layers, and was built at the bulk's r²SCAN+rVV10 lattice constants. Its lowest two layers are held, as is the underside's ending of H on three dangling bonds in four. The top's reconstruction and cover were chosen, and weren't tested against others. For this record DFT relaxed all but the 33 held atoms of the slab's 102 (Ga₄₅As₄₈H₉), in a periodic cell of 13.83 by 13.83 Å at 60° (1.66 nm²) that is 30 Å high.", "dft": "Plane-wave PAW DFT in our DFT code, with a cutoff of 510 eV (around which the plane waves fade out), a 2×2 mesh of k-points shifted from Γ by 0.5 and 0.5 of a step, Gaussian smearing of 0.02 eV and a dipole correction. Each gas is one molecule in a box, at the same cutoff. Structures were converged on r²SCAN+rVV10's own forces, to 0.03 eV/Å unless a doubt says otherwise, by our optimiser, in which a learned potential only chooses the next point. Each energy is then a single point with a search for lower electronic states, magnetic ones included. The values in HSE06-D3(BJ), rev-vdW-DF2, RPBE and ωB97M-V are such single points on r²SCAN+rVV10's structures, and not those methods' own minima or saddles. RPBE has no dispersion term, so can put a state that dispersion binds, as it does a large adsorbed molecule, far too high.", "search": "Paths were searched with the potential PET-MAD (PET-MAD-S 1.6, learned from r²SCAN without spin), with D3(BJ) added. From 2 choices of reacting atoms it relaxed 108 poses with the bonds half made, tried to climb from 16 of them to saddles, and drove the bonds from 10 other starts, and found 10 paths, repeats included. The choices were of these sorts: In(CH₃)₂ goes to the Ga atom and CH₃ to the As atom; In(CH₃)₂ goes to the As atom and CH₃ to the Ga atom. One of the lowest paths was then tried in DFT. A lower path, or another reaction altogether, may exist. Any barrier between the gas and the path's start wasn't searched for in DFT.", "zero_point_terms": "They are harmonic, from the vibrations of 19 atoms at and around the reacting bonds, with all the others held. Each is for r²SCAN+rVV10's own states, and needn't suit a method whose value is between others.", "warnings": "The optimiser's points go through the program's interface for dynamics, which can warn of a trajectory's energy whenever the search jumps to an unrelated structure. A real change of electronic state at a given structure shows against its single point, and is then listed as a doubt."}, "known_errors": ["This sort of step missed our check against measurements. Against 3 measured activation energies of hydrides' and HCl's sticking on Si(001) and Ge(001), with zero-point terms added and the lowest of our mechanisms for each, r²SCAN+rVV10 was off by 0.33 eV on average (98% of their mean size), and too low in each. On the same structures the error was 0.26 eV (77%) in HSE06-D3(BJ), 0.21 eV (62%) in rev-vdW-DF2, 0.19 eV (57%) in RPBE. An apparent activation energy of sticking is only a rough measure of the saddle's energy from the gas.", "In 94 random steps of this kind, a second search with two to four times the tries found a path more than 0.1 eV lower, or one with no barrier, in 6, where barriers averaged 1.0 eV. Six slower ones hadn't ended, and neither search can find a mechanism that wasn't among its routes.", "On our structures, mostly of non-metals, VASP's single points repeated 133 of r²SCAN+rVV10's barriers to 0.008 eV on average (1% of their mean size), and 159 reaction energies to 0.012 eV (1%). A finer k-mesh moved such values by under 0.01 eV on average (under 1%), and by 0.17 eV at most.", "Energies are electronic ones, extrapolated to no smearing, with no zero-point, thermal or entropy terms and no spin–orbit coupling. They hold for this slab and coverage, and the slab's size wasn't varied for this case."], "reacting_bonds": {"site_and_mechanism": "In(CH₃)₂ goes to the As atom and CH₃ to the Ga atom", "bonds_to_form": ["In103–As13", "C104–Ga4"], "bonds_to_break": ["In103–C104"]}, "outcome": "No barrier was found along this path. DFT followed it downhill to the reacted state. It starts 0.39 eV below the reactants apart, with the gas's nearest atom 3.5 Å from one of the surface's. That took a rough scan of the bonds' lengths out of a shallow minimum, which rose by no more than 0.04 eV. The gas can also stay whole, as the adsorbed complex, and the barrier from that is unknown.", "values": [{"quantity": "barrier from the path's start to its end", "definition": "No saddle was found, in r²SCAN+rVV10. The other methods didn't test that.", "eV": {"r²SCAN+rVV10": 0.0}}, {"quantity": "adsorption energy", "definition": "The energy of the adsorbed complex less that of the reactants apart. It's negative where the gas binds, before it reacts. Only places near the reacting sites were searched.", "eV": {"r²SCAN+rVV10": -0.79, "HSE06-D3(BJ)": -0.96, "rev-vdW-DF2": -0.61, "RPBE": 0.23, "ωB97M-V": -0.85}, "agreement": "The slab's 4 methods with dispersion agree on the sign, and span 0.35 eV, or 44% of r²SCAN+rVV10's value. RPBE, without dispersion, has the opposite sign to r²SCAN+rVV10.", "zero_point_term_to_add_eV": {"r²SCAN+rVV10": 0.02}}, {"quantity": "reaction energy", "definition": "The energy of the path's end less that of the reactants apart. It's negative where the step releases energy. The product is the minimum in which this path ends, and may not be the lowest.", "eV": {"r²SCAN+rVV10": -1.67, "HSE06-D3(BJ)": -1.86, "rev-vdW-DF2": -1.26, "RPBE": -0.31, "ωB97M-V": -1.63}, "agreement": "The slab's 4 methods with dispersion agree on the sign, and span 0.60 eV, or 36% of r²SCAN+rVV10's value. RPBE, without dispersion, has the same sign as r²SCAN+rVV10.", "zero_point_term_to_add_eV": {"r²SCAN+rVV10": 0.07}}], "states": {"about": "All of these are r²SCAN+rVV10's, unless a key names another method. An atom's number is its place in the cell, and a bonded neighbour is any atom within about 1.3 times the sum of the covalent radii, which at a saddle can be a mere contact. Energies count from the surface before the step, with any arriving gas far away. A slab's gap and edges are those of the whole thin slab at its k-points, surface states and underside included, so they aren't the material's own. Those points omit Γ, so they can overstate even the slab's gap, and serve only to compare states. Where a molecule has no bound empty level, its LUMO is a state of its box. The dipole is the whole cell's, and is positive where its positive end is on top.", "in_order": [{"state": "the surface before the step", "is": "a minimum", "bonded_neighbours_Å": {"Ga4": "As13 2.40, As17 2.40, As14 2.49", "As13": "Ga4 2.40, Ga3 2.40, Ga25 2.50"}, "bader_charges_e": {"Ga4": 0.63, "As13": -0.56}, "gap_eV": {"r²SCAN+rVV10": 1.33, "HSE06-D3(BJ)": 1.68}, "band_edges_from_the_vacuum_eV": {"r²SCAN+rVV10": {"highest_filled": -4.57, "lowest_empty": -3.23}, "HSE06-D3(BJ)": {"highest_filled": -4.68, "lowest_empty": -2.99}}, "dipole_e_Å": 0.04}, {"state": "the arriving gas", "is": "a molecule of InC₃H₉", "lengths_Å": {"In103–C104": 2.17}, "bonded_neighbours_Å": {"In103": "C112 2.17, C108 2.17, C104 2.17", "C104": "H106 1.09, H107 1.09, H105 1.09, In103 2.17"}, "bader_charges_e": {"In103": 1.23, "C104": -0.38}, "homo_lumo_gap_eV": {"r²SCAN+rVV10": 4.76, "HSE06-D3(BJ)": 5.4}}, {"state": "the adsorbed complex", "is": "a minimum off the path, the lowest that was found with the gas whole, which may lie at another site", "energy_eV": -0.79, "lengths_Å": {"In103–C104": 2.2, "In103–As13": 2.97, "In103–Ga4": 3.75}, "bonded_neighbours_Å": {"Ga4": "As17 2.40, As13 2.41, As14 2.49", "As13": "Ga4 2.41, Ga3 2.41, Ga25 2.50, In103 2.97", "In103": "C112 2.17, C108 2.19, C104 2.20, As13 2.97", "C104": "H107 1.09, H106 1.09, H105 1.09, In103 2.20"}, "bader_charges_e": {"Ga4": 0.69, "As13": -0.67, "In103": 1.22, "C104": -0.41, "sum over the atoms from the gas": -0.11}, "gap_eV": {"r²SCAN+rVV10": 1.35, "HSE06-D3(BJ)": 1.71}, "dipole_e_Å": -0.1}, {"state": "the path's start", "is": "no minimum, but the point from which DFT's free relaxation began, as the potential's search placed it", "energy_eV": -0.39, "lengths_Å": {"In103–As13": 4.11, "C104–Ga4": 3.81, "In103–C104": 2.18}}, {"state": "the path's end", "is": "a minimum", "energy_eV": -1.67, "lengths_Å": {"In103–As13": 2.69, "C104–Ga4": 1.98, "In103–C104": 4.05}, "bonded_neighbours_Å": {"Ga4": "C104 1.98, As17 2.45, As13 2.47, As14 2.54", "As13": "Ga3 2.39, Ga4 2.47, Ga25 2.47, In103 2.69", "In103": "C112 2.17, C108 2.20, As13 2.69, As21 2.76", "C104": "H105 1.09, H106 1.09, H107 1.09, Ga4 1.98"}, "bader_charges_e": {"Ga4": 0.92, "As13": -0.78, "In103": 1.14, "C104": -0.39, "sum over the atoms from the gas": -0.07}, "gap_eV": {"r²SCAN+rVV10": 1.33, "HSE06-D3(BJ)": 1.7}, "dipole_e_Å": -0.05, "other_bonds_since_the_reactants": "As21–In103 formed"}]}, "structures": {"about": "Positions in Å of the reacting groups and the atoms that hold them, with the vacuum along +z. The slab is periodic in its plane, so two bonded atoms may be printed a cell apart. The minima and saddles are r²SCAN+rVV10's.", "the path's start": "Ga3 12.59 2.17 17.48; Ga4 9.40 4.03 17.48; As13 10.22 1.77 17.47; As14 6.91 4.01 17.32; As17 10.22 6.27 17.41; As21 10.22 -1.73 17.42; Ga25 10.35 1.98 14.96; In103 9.54 2.51 21.45; C104 10.38 4.50 21.13; H105 9.64 5.21 20.77; H106 10.74 4.85 22.10; H107 11.23 4.48 20.45; C108 10.88 0.86 21.90; H109 11.09 0.88 22.97; H110 10.42 -0.10 21.66; H111 11.83 0.95 21.37; C112 7.40 2.31 21.75; H113 7.18 1.47 22.42; H114 7.00 3.23 22.20; H115 6.88 2.14 20.81", "the path's end": "Ga3 12.70 2.17 17.46; Ga4 9.35 4.11 18.18; As13 10.32 1.99 17.37; As14 6.96 4.00 17.31; As17 10.25 6.26 17.43; As21 10.33 -1.88 17.36; Ga25 10.34 1.96 14.90; In103 10.10 0.10 19.27; C104 9.23 3.96 20.15; H105 8.74 4.84 20.57; H106 8.66 3.07 20.44; H107 10.23 3.89 20.57; C108 11.99 -0.03 20.38; H109 11.73 -0.03 21.44; H110 12.55 -0.94 20.16; H111 12.65 0.82 20.19; C112 8.32 0.03 20.51; H113 7.81 -0.93 20.39; H114 8.62 0.15 21.56; H115 7.62 0.82 20.25"}, "run_times": ["relaxations with the learned potential PET-MAD and D3(BJ) (102 atoms): 23 s on 8 vCPUs (AMD EPYC).", "search for the step's paths with the learned potential PET-MAD and D3(BJ) (115 atoms): 1,444 s on 16 vCPUs (Intel Xeon).", "r²SCAN+rVV10 relaxation in our DFT code, with the learned potential PET-MAD choosing the steps, 4 runs (102 to 115 atoms): 148 to 433 s each on 16 vCPUs (AMD EPYC, Intel Xeon).", "r²SCAN+rVV10 single point in our DFT code, with a search for lower electronic states, 6 runs (102 to 115 atoms): 306 to 739 s each on 16 vCPUs (AMD EPYC, AMD EPYC 9755, Intel Xeon).", "r²SCAN+rVV10 relaxation of a molecule in our DFT code, with the learned potential PET-MAD choosing the steps (13 atoms): 17 s on 8 vCPUs (AMD EPYC).", "r²SCAN+rVV10 single point of a molecule in our DFT code, with a search for lower electronic states (13 atoms): 26 s on 8 vCPUs (AMD EPYC).", "r²SCAN+rVV10 search for saddles and their ends in our DFT code, with the learned potential PET-MAD choosing the steps (115 atoms): 1,565 s on 16 vCPUs (AMD EPYC).", "rev-vdW-DF2 single point of a molecule in our DFT code, with a search for lower electronic states (13 atoms): 21 s on 8 vCPUs (AMD EPYC).", "RPBE single point of a molecule in our DFT code, with a search for lower electronic states (13 atoms): 12 s on 8 vCPUs (AMD EPYC).", "HSE06-D3(BJ) single point of a molecule in our DFT code, with a search for lower electronic states (13 atoms): 28 s on 8 vCPUs (AMD EPYC).", "ωB97M-V single point of a molecule in our DFT code, with a search for lower electronic states (13 atoms): 71 s on 8 vCPUs (AMD EPYC).", "rev-vdW-DF2 single point in our DFT code, with a search for lower electronic states (102 atoms): 386 s on 16 vCPUs (Intel Xeon).", "RPBE single point in our DFT code, with a search for lower electronic states (102 atoms): 469 s on 16 vCPUs (AMD EPYC 9755).", "HSE06-D3(BJ) single point in our DFT code, with a search for lower electronic states (102 atoms): 1,688 s on 32 vCPUs (AMD EPYC 9755).", "ωB97M-V single point in our DFT code, with a search for lower electronic states (102 atoms): 7,367 s on 32 vCPUs (AMD EPYC 9755).", "rev-vdW-DF2 single points on 2 structures in our DFT code, with a search for lower electronic states (115 atoms): 804 s on 16 vCPUs (Intel Xeon).", "RPBE single points on 2 structures in our DFT code, with a search for lower electronic states (115 atoms): 773 s on 16 vCPUs (Intel Xeon).", "HSE06-D3(BJ) single points on 2 structures in our DFT code, with a search for lower electronic states (115 atoms): 3,557 s on 32 vCPUs (AMD EPYC 9755).", "ωB97M-V single points on 2 structures in our DFT code, with a search for lower electronic states (115 atoms): 10,832 s on 32 vCPUs (Intel Xeon).", "r²SCAN+rVV10 force constants by finite differences in our DFT code, 3 runs (102 to 115 atoms): 2,352 to 6,396 s each on 16 vCPUs (AMD EPYC, AMD EPYC 9755, Intel Xeon).", "r²SCAN+rVV10 force constants by finite differences in our DFT code (13 atoms): 400 s on 8 vCPUs (AMD EPYC)."]}